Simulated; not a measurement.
{"formula": "Ti4AuC2S", "space_group": "P-6m2", "property": "orbital make-up of the electronic states", "method": {"name": "r²SCAN, with Löwdin's projections of the states", "program": "our DFT code", "known_error": "In our tests on 61 crystals, our DFT code and VASP agreed within 0.05 eV on a centre and 1 point on a share nine times in ten, but another choice of orbitals often changes a share by 10 to 60% of itself, and typically moves a centre by 0.1 eV, or by 0.3 for an early metal's d and 0.7 for a metal's p."}, "notes": ["Our DFT code projects the states on free atoms' orbitals, made orthogonal by Löwdin's method, and our own script averages over energy, so counts and shares are approximate.", "A shell's centre is the mean energy of the middle 80% of its filled states, over all its element's atoms, and its marks are the means around their 10% and 90% points. Its count includes its share of the bonds, so a formally empty shell has one too.", "Energies are from the Fermi level, and states are counted down to −12 eV, or −17 for Ti 3d, C 2p and S 3p. A shell may have gaps between its marks, so its centre is a mean and needn't be a level. Weight in a distant band can pull a mark far out, and the centre too.", "Densities of states are of both spins, and are converged to about 5%, except beside narrow peaks and in dips. Those at the Fermi level are averaged over about 0.1 eV, so beside a steep edge they take in its tail.", "The rest of the states lies in shells that aren't named, such as most elements' outer s, or in no orbital, as between the atoms. Most metals' empty p shells aren't projected on, so their neighbours' counts and shares take in part of that weight.", "These states are calculated without spin–orbit coupling, which would split Au 5d."], "caution": "The crystal's structure or ground state is in some doubt; see the notes after the results.", "structure": {"cell": {"a": 3.136, "c": 12.384}, "sites": [["Ti", "2g", 0, 0, 0.3626], ["Ti", "2h", "1/3", "2/3", 0.1787], ["Au", "1a", 0, 0, 0], ["C", "2i", "2/3", "1/3", 0.2687], ["S", "1d", "1/3", "2/3", 0.5]], "relaxed_in": "r²SCAN", "starting_structure": "a calculated one from the Open Quantum Materials Database"}, "values": {"filled_shells": {"Ti 3d": {"electrons_per_atom": 2.8, "centre_eV": -2.74, "lower_mark_eV": -7.4, "upper_mark_eV": -0.3}, "Au 5d": {"electrons_per_atom": 9.6, "centre_eV": -4.72, "lower_mark_eV": -5.7, "upper_mark_eV": -3.2}, "C 2p": {"electrons_per_atom": 3.4, "centre_eV": -3.52, "lower_mark_eV": -5.1, "upper_mark_eV": -2.6}, "S 3p": {"electrons_per_atom": 4.6, "centre_eV": -5.13, "lower_mark_eV": -7.0, "upper_mark_eV": -2.7}}, "states_at_the_fermi_level_per_eV_per_atom": 0.59, "mean_states_per_eV_per_atom_in_ranges_from_the_fermi_level": {"−1.5 to 0 eV": 0.45, "−0.3 to 0 eV": 0.55, "0 to 0.3 eV": 0.43, "0 to 1.5 eV": 0.53}, "shares_at_the_fermi_level_percent": {"Ti 3d": 76, "C 2p": 4, "Au 5d": 3, "S 3p": 1, "the rest": 17}, "states_at_the_fermi_level_per_eV_per_atom_of_its_element": {"Ti 3d": 0.9, "Au 5d": 0.12, "C 2p": 0.083, "S 3p": 0.043}}, "ground_state": {"method": "r²SCAN", "program": "our DFT code", "energy_above_hull_meV_per_atom": 24, "magnetic_order": "ferromagnetic", "kind_of_order_is_decided_in_this_method": false}, "notes_on_the_results": {"notes": ["Within 1.5 eV of the Fermi level the density of states, per eV and atom and averaged over about 0.1 eV, is highest (0.89) at +1.45 eV. Within 1.5 eV of the Fermi level it is lowest (0.19) at the lower end of that range.", "The remaining notes are on the crystal's structure and ground state.", "The magnetic order is undecided, since the lowest states are too close to rank with confidence. DFT often gives a metal weak moments that the real one lacks, so this one's may not be real."]}, "run_times": {"this_property": ["Our DFT code, r²SCAN single point with density of states, 2 runs (8 atoms, 3,456-point k-mesh for the density of states, spin-polarised): 29 s (507 k-points) and 55 s (2,000 k-points) on 16 vCPUs (AMD EPYC)."]}}